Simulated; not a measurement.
{"formula": "Tl4Ac3ScS8", "space_group": "R-3m", "property": "electric field gradients and quadrupole couplings", "method": {"name": "r²SCAN+rVV10", "program": "dft", "known_error": "In our tests on 74 crystals, 83 quadrupole couplings of various elements lay typically 10% from the measured ones, and within 25% four times in five, though small ones can be far off."}, "notes": ["The gradients are for atoms at rest. Vzz is the tensor's principal value of largest size. A coupling is the size of eQVzz/h, for the isotope's tabulated quadrupole moment Q (Stone, IAEA, INDC(NDS)-0833, 2021). A site's number counts its element's sites in the structure's order.", "Spin–orbit coupling is left out, which can move the gradients at and beside Tl. In our tests it moved some heavy elements' by next to nothing, and Bi's in Bi₂Se₃ by over half.", "We haven't compared a gradient at Tl1, Tl2 and Ac with measurement, so the known error doesn't cover it.", "The remaining notes are on the crystal's structure and ground state.", "The gap in r²SCAN+rVV10 is typically 20 to 30% too narrow, by our tests.", "With spin–orbit coupling a gap in r²SCAN+rVV10 is usually too narrow, so it needn't be nearer the real one than the gap without."], "structure": {"cell": {"a": 8.503, "c": 22.133}, "sites": [["Tl", "3a", 0, 0, 0], ["Tl", "9e", 0.5, 0, 0], ["Sc", "3b", 0, 0, 0.5], ["Ac", "9d", 0.5, 0, 0.5], ["S", "6c", 0, 0, 0.2399], ["S", "18h", 0.1519, 0.8481, 0.5679]], "relaxed_in": "r²SCAN+rVV10", "starting_structure": "a calculated one from the Alexandria database"}, "values": {"sites": {"Tl1": {"Vzz_1e21_V_per_m2": -4.26, "asymmetry": 0.0}, "Tl2": {"Vzz_1e21_V_per_m2": -6.34, "asymmetry": 0.26}, "Sc": {"Vzz_1e21_V_per_m2": 0.31, "asymmetry": 0.0, "Vzz_axis": "along c", "isotope": "45Sc", "quadrupole_coupling_size_MHz": 1.66, "highest_NQR_line_MHz": 0.355}, "Ac": {"Vzz_1e21_V_per_m2": 19.6, "asymmetry": 0.43}, "S1": {"Vzz_1e21_V_per_m2": 1.97, "asymmetry": 0.0, "isotope": "33S", "quadrupole_coupling_size_MHz": 3.31, "highest_NQR_line_MHz": 1.66}, "S2": {"Vzz_1e21_V_per_m2": 3.09, "asymmetry": 0.53, "isotope": "33S", "quadrupole_coupling_size_MHz": 5.19, "highest_NQR_line_MHz": 2.72}}}, "ground_state": {"method": "r²SCAN+rVV10", "program": "dft", "energy_above_hull_meV_per_atom": 85, "magnetic_order": "none"}, "run_times": {"this_property": ["r²SCAN+rVV10 single point with electric field gradients (16 atoms, 108 k-points): 65 s on 4 vCPUs (Intel Xeon)."]}}